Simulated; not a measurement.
{"formula": "Sn2P2S6", "space_group": "Pc", "property": "relaxed structure and ground state", "method": {"name": "r²SCAN", "program": "ABINIT 10.8.3", "in_general": "The crystal is relaxed with density functional theory in ABINIT, a plane-wave PAW code, using r²SCAN, a meta-GGA functional, with spin. DFT starts from a learned potential's guess (PET-MAD or PET-OMat) where that lies near the starting structure, and from the starting structure too where the guess goes far. A few collinear magnetic orders are tried wherever a moment survives, and the relaxation keeps the starting symmetry unless such an order lowers it. All this is at 0 K, for perfectly ordered crystals, without zero-point energy, spin–orbit coupling, a Hubbard U or long-range dispersion forces. ABINIT's PAW files are the JTH set, which was made with PBE."}, "notes": ["Its formula, as written here, counts as 2 formula units."], "values": {"volume_Å3_per_atom": 24.62, "density_g_per_cm3": 3.32, "formation_energy_eV_per_atom": -0.411, "band_gap_eV": 2.34, "least_direct_gap_eV": 2.42, "magnetic_order": "none"}, "structure": {"cell": {"a": 6.609, "b": 7.581, "c": 11.845, "beta": 123.93}, "sites": [["Sn", "2a", 0, 0.1046, 0], ["Sn", "2a", 0.4622, 0.3629, 0.5175], ["P", "2a", 0.0816, 0.363, 0.6424], ["P", "2a", 0.331, 0.144, 0.7722], ["S", "2a", 0.1039, 0.052, 0.2515], ["S", "2a", 0.3125, 0.4504, 0.1526], ["S", "2a", 0.4902, 0.0684, 0.6732], ["S", "2a", 0.5599, 0.2322, 0.9632], ["S", "2a", 0.8579, 0.2511, 0.4567], ["S", "2a", 0.9076, 0.4524, 0.7279]], "relaxed_in": "r²SCAN", "starting_structure": "a measured one from the Crystallography Open Database", "before_relaxation": {"space_group": "Pc", "cell": {"a": 6.513, "b": 7.488, "c": 11.31, "beta": 124}, "sites": [["Sn", "2a", 0, 0.1144, 0], ["Sn", "2a", 0.4363, 0.3755, 0.5009], ["P", "2a", 0.0682, 0.3608, 0.6566], ["P", "2a", 0.322, 0.1447, 0.7904], ["S", "2a", 0.0979, 0.052, 0.278], ["S", "2a", 0.2975, 0.4483, 0.1672], ["S", "2a", 0.4813, 0.0633, 0.6877], ["S", "2a", 0.5606, 0.2437, 0.9879], ["S", "2a", 0.8361, 0.2511, 0.4628], ["S", "2a", 0.8992, 0.4462, 0.7518]]}}, "measured": ["Measured at an unlisted temperature: a = 6.513 Å, b = 7.488 Å, c = 11.310 Å and β = 124.00° (Zeitschrift für Naturforschung B 29, 312, 1974; COD 7222638). The relaxed volume is 7.7% larger. In the measured cell, the relaxed fractional coordinates put the farthest atom 0.30 Å from its measured place."], "notes_on_the_results": {"notes": ["Relaxed Sn₂P₂S₆ (its formula unit is taken as SnPS₃): space group Pc, 20 atoms in the primitive cell, 24.62 Å³ per atom, 3.32 g/cm³", "Neighbours: Sn1 has 5 S at 2.69 to 3.20 Å [1 more S at 3.44 Å]. Sn2 has 5 S (3 at 2.67 to 2.84 and 2 at 3.19 to 3.27 Å) [2 more S at 3.57 to 3.62 Å]. P1 and P2 have 3 S at 2.01 to 2.05 Å and 1 P at 2.24 Å. S1 and S6 have 1 P at 2.03 Å and 1 Sn at 2.67 to 2.69 Å (P–S–Sn 88 to 95°). S2, S4 and S5 have 1 P at 2.01 to 2.03 Å and 2 Sn (1 at 2.70 to 2.86 and 1 at 3.19 to 3.27 Å). S3 has 1 P at 2.05 Å and 2 Sn at 2.84 and 3.00 Å. The shortest Sn–P distance is 3.30 Å.", "The strongest bonds, judged by their lengths, form layers, and the shortest contact between those is Sn–S at 3.20 Å.", "DFT ends in this structure both from the starting structure and from a learned potential's guess.", "Formation energy: −0.411 eV per atom, from grey Sn (space group Fd-3m), black P (space group Cmce; measured enthalpies usually start from red P or else from white P, which lies higher) and orthorhombic S₈ (space group Fddd).", "Magnetism: no moments survive from a start with parallel spins.", "Band gap (r²SCAN): 2.34 eV, indirect, from a point near k = (0, 0.3, 0) to a point near k = (0.5, 0.21, −1). The least direct gap is 2.42 eV, at the zone-boundary point k = (0.5, 0, −1). Here k is in the reciprocal axes of the conventional cell."]}, "run_times": {"this_calculation": ["ABINIT, r²SCAN single point, 2 runs (20 atoms, 12 k-points, spin-polarised, light settings): 5.7 to 6.8 min each on 16 vCPUs (Intel Xeon).", "The learned potential PET-OMat, finite-difference Hessian to precondition DFT's relaxation, 3 runs (20 atoms): 10 to 19 s each on 4 vCPUs, summing to 46 s.", "ABINIT, r²SCAN relaxation, 3 runs (20 atoms): from 16 min (12 k-points, 4 steps) to 20 min (54 k-points, 3 steps) on 16 vCPUs (Intel Xeon), summing to 54 min.", "ABINIT, r²SCAN single point with band energies (20 atoms, 24 k-points, bands at 118 k-points): 18 min on 16 vCPUs (Intel Xeon).", "Together these used 23 vCPU-hours."]}}